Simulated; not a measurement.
{"formula": "Cu6Au2Zn3", "space_group": "P-1", "property": "Bader charges", "method": {"name": "r²SCAN, with Bader's analysis of the density", "program": "our DFT code", "known_error": "In our tests on over 100 crystals, our DFT code's and VASP's mean charges of an element differed by 0.01 e in the median, and by about 0.3 e at most, in perchlorates, where our DFT code's match a calculation with all the electrons."}, "notes": ["Sites are numbered by element in the order of the structure's list, and are given only where an element's atoms differ by 0.05 e or more.", "A Bader charge is not an oxidation state: in a salt it's usually smaller, and in an alloy it also counts how the atoms share the space.", "Our own script averages the atoms' charges, and gives any maximum of the density on a bond between two like atoms of a non-metal or metalloid to those atoms.", "Electrons between the atoms, as in an electride, count as an atom's unless the density has a maximum there.", "The values leave out spin–orbit coupling."], "values": {"mean_charges_e": {"Cu": 0.06, "Au": -0.55, "Zn": 0.25}, "charges_of_unlike_sites_e": {"Cu1": 0.04, "Cu2": 0.11, "Cu3": 0.02, "Zn1": 0.21, "Zn2": 0.27}, "mean_basin_volumes_Å3": {"Cu": 12.2, "Au": 19.5, "Zn": 12.3}}, "structure": {"cell": {"a": 4.846, "b": 4.914, "c": 6.374, "alpha": 94.22, "beta": 98.14, "gamma": 94.39}, "sites": [["Cu", "2i", 0.1261, 0.8581, 0.6322], ["Cu", "2i", 0.1378, 0.4865, 0.1892], ["Cu", "2i", 0.4434, 0.7445, 0.9742], ["Au", "2i", 0.3109, 0.3803, 0.643], ["Zn", "1a", 0, 0, 0], ["Zn", "2i", 0.3578, 0.0264, 0.3172]], "relaxed_in": "r²SCAN", "starting_structure": "a calculated one from the Alexandria database"}, "ground_state": {"method": "r²SCAN", "program": "our DFT code", "energy_above_hull_meV_per_atom": 92, "magnetic_order": "none"}, "run_times": {"this_property": ["Our DFT code, r²SCAN single point with Bader charges (11 atoms, 600 k-points): 25 s on 16 vCPUs (AMD EPYC)."]}}